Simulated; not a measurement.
{"formula": "GeSi7", "space_group": "P-43m", "property": "pair of antisites", "of": {"defect": "Ge and Si on each other's sites", "charge": 0}, "method": {"name": "r²SCAN supercell, relaxed in a fixed cell", "program": "dft", "known_error": "It wasn't checked against measurement; in seven tests a larger cell changed it by up to 0.34 eV, and may change it by more where the two atoms aren't neighbours or leave their sites."}, "notes": ["Two nearby atoms of unlike elements, from among Ge and Si, were exchanged in a supercell of 64 atoms that repeats every 10.9 Å, and all atoms were relaxed in the fixed cell.", "Only the neutral defect was calculated, though in a crystal with a gap a charged one may cost less.", "An element's sites are numbered in the order in which the structure lists them."], "values": {"energy_to_exchange_two_nearby_atoms_eV": -0.01}, "structure": {"cell": {"a": 5.469}, "sites": [["Ge", "1a", 0, 0, 0], ["Si", "3c", 0, 0.5, 0.5], ["Si", "4e", 0.2525, 0.2525, 0.2525]], "relaxed_in": "r²SCAN", "starting_structure": "a calculated one from the Materials Project"}, "ground_state": {"method": "r²SCAN", "program": "dft", "energy_above_hull_meV_per_atom": 4, "magnetic_order": "none"}, "notes_on_the_results": {"notes": ["The cheapest pair is Ge–Si2 (2.39 Å), whose exchange takes −0.01 eV. Since that is below zero, the crystal is lower with some atoms exchanged than in this order.", "The mean distance to the atoms that were nearest to each site goes from 2.39 to 2.36 Å with Si on Ge's site (1 Ge and 3 Si) and from 2.37 to 2.40 Å with Ge on Si2's site (4 Si).", "The crystal's gap in r²SCAN is 0.59 eV, and the swap leaves no level deep in it, and no free electrons or holes.", "A learned potential (PET-OMat) gave DFT its first guesses, and found no other low minimum by pushing the atoms around this pair, leaving aside any in which it goes back. Also relaxed: Ge–Si1 (3.87 Å), 0.01 eV higher.", "The remaining notes are on the crystal's structure and ground state.", "At its size, the gap in r²SCAN is typically 20 to 40% too narrow, by our tests, and can be under half the real one."]}, "run_times": {"this_property": ["The learned potential PET-OMat, relaxations of a supercell with an antisite pair (64 atoms, 2 defect positions): 36 s on 16 vCPUs (AMD EPYC).", "r²SCAN relaxation in a fixed cell, 2 runs (64 atoms, 3×3×3 k-mesh): 68 s (4 steps) and 1.9 min (3 steps) on 4 vCPUs (Intel Xeon).", "r²SCAN relaxation in a fixed cell (64 atoms, 3×3×3 k-mesh, 4 steps): 51 s on 16 vCPUs (Intel Xeon).", "r²SCAN single point, 4 runs (64 atoms, 3×3×3 k-mesh, spin-polarised): 27 s to 1.9 min each on 16 vCPUs, summing to 3.7 min.", "r²SCAN single point, 3 runs: from 4 s (8 atoms, 6×6×6 k-mesh) to 83 s (64 atoms, 32 k-points) on 4 vCPUs, summing to 2.2 min.", "Together these used 1.7 vCPU-hours.", "Its runs, timed or not, include those on the perfect crystal."]}}